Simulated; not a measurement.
{"formula": "Y5N", "space_group": "R-3m", "property": "phonon spectrum", "method": {"name": "harmonic phonons by finite displacements in r²SCAN", "program": "The DFT code for the forces and phonopy 4.13 for the interpolation, with our own scripts for the force constants and sums", "known_error": "In our tests on crystals that r²SCAN makes magnetic metals, the highest optical frequency at Γ, without any longitudinal shift, was typically 4% from the measured one and at worst 19% (12 crystals), but it gave a stable ferromagnet (hcp Co) a large imaginary mode in two programs."}, "notes": ["The force constants are from frozen waves at 8 distinct wavevectors, on a superlattice that is at least 14 Å across. The softest waves were calculated again with more k-points.", "Its magnetic state has less symmetry than its space group, as has any distortion that comes with it, which can split modes, and where it makes two kinds of one named point, the softer is listed.", "The electrons are smeared by 0.15 eV, which weakens any anomaly that comes from the Fermi surface.", "The sums over the modes are given whether or not the crystal survives to each temperature, and leave out anharmonicity, thermal expansion, the electrons' part and the spins' part.", "The forces are those of its calculated ferrimagnetic order at 0 K.", "The k-points can move a metal's low modes far: in our tests a denser mesh raised one by half in one metal, and made a large imaginary one real in another.", "The spectrum is that of this magnetic state, and weak moments that the real metal lacks could hide an instability.", "An instability that the Fermi surface causes between the calculated wavevectors could be missed, as could a weak one to a uniform strain.", "The Debye temperature is that of a Debye spectrum with the same mean frequency, and can lie far from the usual one, which rests on the sound waves.", "The dispersion's lines are in the reciprocal axes of the conventional cell, and run from Γ up to the wave that doubles the primitive cell. A point with * is interpolated, which is least sure for the lowest branches, and can make a real mode imaginary.", "Wavevectors q are in the reciprocal axes of the conventional cell.", "The remaining notes are on the crystal's structure and ground state.", "r²SCAN can give a metal moments that are too large, or that the real one lacks, and can choose the wrong order."], "caution": "The crystal's structure or ground state is in some doubt; see the notes after the results.", "values": {"has_imaginary_modes": false, "highest_frequency_cm-1": 384, "optical_frequencies_at_gamma_cm-1": [32, 32, 48, 48, 76, 76, 85, 100, 127, 127, 135, 197, 257, 367, 367], "frequencies_at_zone_boundary_cm-1": {"q = (0, 0, 3/2)": [19, 19, 21, 21, 49, 50, 50, 55, 76, 76, 110, 127, 127, 133, 198, 257, 367, 367], "q = (0, 1/2, 1)": [82, 85, 104, 105, 128, 130, 131, 133, 142, 148, 152, 156, 158, 175, 208, 330, 362, 374], "q = (1/2, 0, 1/2)": [83, 85, 101, 106, 125, 127, 135, 136, 142, 148, 151, 156, 158, 175, 209, 330, 362, 374]}, "dispersion_cm-1": {"(ζ, 0, 0)": {"ζ = 0": [0, 0, 0, 32, 32, 48, 48, 76, 76, 85, 100, 127, 127, 135, 197, 257, 367, 367], "ζ = 3/8*": [79, 79, 98, 100, 118, 121, 125, 125, 139, 141, 144, 149, 154, 179, 200, 327, 357, 375], "ζ = 3/4": [61, 69, 77, 81, 92, 102, 105, 107, 115, 125, 127, 139, 142, 165, 194, 311, 353, 375], "ζ = 9/8*": [33, 38, 55, 56, 60, 67, 77, 79, 85, 91, 110, 131, 135, 140, 197, 278, 361, 370], "ζ = 3/2": [82, 85, 104, 105, 128, 130, 131, 133, 142, 148, 152, 156, 158, 175, 208, 330, 362, 374]}, "(ζ, ζ, 0)": {"ζ = 0": [0, 0, 0, 32, 32, 48, 48, 76, 76, 85, 100, 127, 127, 135, 197, 257, 367, 367], "ζ = 1/6*": [61, 82, 84, 95, 99, 102, 103, 118, 126, 127, 135, 138, 155, 170, 194, 316, 354, 378], "ζ = 1/4": [88, 104, 105, 108, 117, 123, 128, 136, 138, 139, 146, 150, 172, 180, 197, 324, 369, 382], "ζ = 1/3*": [106, 106, 108, 123, 128, 129, 133, 136, 142, 143, 144, 152, 174, 175, 200, 321, 382, 383], "ζ = 1/2": [82, 85, 104, 105, 128, 130, 131, 133, 142, 148, 152, 156, 158, 175, 208, 330, 362, 374]}, "(0, 0, ζ)": {"ζ = 0": [0, 0, 0, 32, 32, 48, 48, 76, 76, 85, 100, 127, 127, 135, 197, 257, 367, 367], "ζ = 3/8*": [5, 5, 13, 31, 31, 49, 49, 76, 76, 81, 102, 127, 127, 135, 197, 257, 367, 367], "ζ = 3/4*": [10, 10, 27, 28, 28, 50, 50, 73, 76, 76, 106, 127, 127, 134, 198, 257, 367, 367], "ζ = 9/8*": [15, 15, 25, 25, 39, 50, 50, 64, 76, 76, 109, 127, 127, 134, 198, 257, 367, 367], "ζ = 3/2": [19, 19, 21, 21, 49, 50, 50, 55, 76, 76, 110, 127, 127, 133, 198, 257, 367, 367]}}, "density_of_states": {"bin_width_cm-1": 20, "percent_of_modes": [0, 1, 3, 6, 12, 15, 20, 14, 7, 4, 2, 0, 0, 0, 0, 1, 4, 3, 7, 1]}, "mean_frequency_cm-1": 161, "mean_frequency_by_element_cm-1": {"Y": 125, "N": 344}, "debye_temperature_of_the_mean_frequency_K": 310, "widest_gap_cm-1": 48, "branch_groups": [{"branches": 14, "range_cm-1": [0, 180], "kinetic_energy_percent": {"Y": 99}}, {"branches": 1, "range_cm-1": [194, 209], "kinetic_energy_percent": {"Y": 99}}, {"branches": 1, "range_cm-1": [257, 330], "kinetic_energy_percent": {"N": 96}}, {"branches": 2, "range_cm-1": [352, 384], "kinetic_energy_percent": {"N": 97}}], "zero_point_energy_meV_per_atom": 30.0, "vibrational_free_energy_meV_per_atom": {"50 K": 29, "100 K": 25, "200 K": 4, "298 K": -27, "600 K": -168, "1000 K": -413}, "vibrational_entropy_J_per_K_mol_atoms": {"50 K": 4.0, "100 K": 12.8, "200 K": 26.4, "298 K": 35.5, "600 K": 52.3, "1000 K": 64.9}, "isochoric_heat_capacity_J_per_K_mol_atoms": {"50 K": 8.5, "100 K": 16.6, "200 K": 21.9, "298 K": 23.4, "600 K": 24.5, "1000 K": 24.8}, "isochoric_specific_heat_at_298_K_J_per_g_K": 0.306, "mean_on_site_force_constant_N_per_m": {"Y": 91, "N": 100}, "rms_displacement_along_one_axis_at_298_K_Å": {"Y": 0.094, "N": 0.091}, "rms_displacement_along_one_axis_at_0_K_Å": {"Y": 0.042, "N": 0.062}, "rms_displacement_by_axis_at_298_K_Å": {"Y": {"c": 0.095, "perpendicular to c": 0.093}, "N": {"c": 0.102, "perpendicular to c": 0.086}}}, "structure": {"cell": {"a": 3.547, "c": 44.888}, "sites": [["Y", "3a", 0, 0, 0], ["Y", "6c", 0, 0, 0.1961], ["Y", "6c", 0, 0, 0.3988], ["N", "3b", 0, 0, 0.5]], "relaxed_in": "r²SCAN", "starting_structure": "a calculated one, made by putting other elements into a structure from the Materials Project or the Crystallography Open Database and relaxing it with the learned potential PET-OMat"}, "ground_state": {"method": "r²SCAN", "program": "dft", "energy_above_hull_meV_per_atom": 69, "magnetic_order": "ferrimagnetic"}, "notes_on_the_results": {"notes": ["The zone's boundary is listed only where a wave doubles the cell. The softest mode there has 98% of its kinetic energy on Y, and moves the atoms mostly perpendicular to c. Y moves furthest.", "The remaining notes are on the crystal's structure and ground state.", "In its magnetic order, a distortion shifts atoms by up to 0.02 Å, which is averaged out in the structure that is given."]}, "run_times": {"this_property": ["r²SCAN single point, 93 runs (spin-polarised): from 77 s (6 atoms, 800 k-points) to 21 min (12 atoms, 800 k-points) on 16 vCPUs, summing to 14 h.", "phonopy, phonon spectrum and thermal properties from given force constants (6 atoms): 1 s on 4 vCPUs (Intel Xeon).", "phonopy, phonon density of states from given force constants (6 atoms): 1 s on 4 vCPUs (Intel Xeon).", "phonopy, phonon dispersion from given force constants (6 atoms): 1 s on 4 vCPUs (Intel Xeon).", "Together these used 221 vCPU-hours."]}}